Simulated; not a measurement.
{"formula": "Bi6SiTe10", "space_group": "R-3m", "property": "refractive index and optical absorption", "method": {"name": "r²SCAN+rVV10 by independent particles, moved to HSE06's gap, without excitons, local fields, phonons or spin–orbit coupling", "program": "dft", "known_error": "In our test on PbTe, whose gap spin–orbit coupling nearly closes, this method falsely made it a solar cell of 28% efficiency."}, "notes": ["Local fields would lower the index and the absorption most for light polarised perpendicular to its layers. In our tests on four layered semiconductors, that index less the one within the layers was 0.2 to 0.6 too high, so a large birefringence may be half the real one, and a small one many times too small or of the wrong sign. If p, d or f levels of Bi and Te form a band edge, spin–orbit coupling mixes them, which can brighten a weak or forbidden transition, though not one that parity forbids.", "The onsets share the error of HSE06's gap. In our tests on 56 compounds of Tl, Pb or Bi, HSE06 without spin–orbit coupling missed the measured gap by 0.5 eV on average, and was usually too wide.", "Coordinates of k are in the reciprocal axes of the conventional cell.", "The remaining notes are on the crystal's structure and ground state.", "Without spin–orbit coupling, the gap in r²SCAN+rVV10 of a compound of Pb, Bi or Po can be far wider than the real one, as it is in PbTe and Bi₂Te₃.", "With spin–orbit coupling a gap in r²SCAN+rVV10 is usually too narrow, so it needn't be nearer the real one than the gap without."], "caution": "Some of these results are doubtful; see the notes after them.", "values": {"refractive_index_at_long_wavelengths": 5.29, "electronic_permittivity": 28.0, "refractive_index_at_589_nm": 6.32, "refractive_index_at_589_nm_by_polarisation": {"across c": 6.45, "along c": 6.05}, "birefringence_at_long_wavelengths": 0.248, "birefringence_at_589_nm": 0.399, "abbe_number": null, "onset_of_direct_absorption_at_1_per_μm_eV": 1.04, "onset_above_band_gap_eV": 0.13, "onset_of_direct_absorption_at_10_per_μm_eV": 1.24, "direct_absorption_at_589_nm_per_μm": 98, "efficiency_of_an_ideal_solar_cell_0.5_μm_thick_by_direct_absorption_percent": 26.8}, "structure": {"cell": {"a": 4.353, "c": 104.715}, "sites": [["Bi", "6c", 0, 0, 0.2368], ["Bi", "6c", 0, 0, 0.2984], ["Bi", "6c", 0, 0, 0.4692], ["Si", "3a", 0, 0, 0], ["Te", "6c", 0, 0, 0.0515], ["Te", "6c", 0, 0, 0.1162], ["Te", "6c", 0, 0, 0.181], ["Te", "6c", 0, 0, 0.3482], ["Te", "6c", 0, 0, 0.4133]], "relaxed_in": "r²SCAN+rVV10", "starting_structure": "a guess, made by putting other elements into another crystal's structure, and relaxing or resizing it with learned potentials"}, "ground_state": {"method": "r²SCAN+rVV10", "program": "dft", "energy_above_hull_meV_per_atom": 53, "magnetic_order": "none"}, "notes_on_the_results": {"notes": ["Spin–orbit coupling takes much of HSE06's gap, so this spectrum, which lacks it, may be far from the real one.", "Every transition is moved up by 0.17 eV, which makes the least direct gap 0.91 eV, as in HSE06. That is also its band gap.", "The transition across r²SCAN+rVV10's least direct gap, at the zone-boundary point k = (0, 0, 1.5), is weak: its Kane energy 2|p|²/m is 0.45 eV, as a mean over polarisations (0.00 across c and 1.4 along c). The first transition at that point whose mean Kane energy is 1 eV or more lies 0.12 eV higher.", "The polarisations' onsets lie close together: their spread, from where one reaches 1 per μm to where all do, is 0.02 eV.", "Up to 8 eV, the mean ε₂, smoothed, has peaks of 56 at 2.1 eV and 5.9 at 7.3 eV.", "Light of 589 nm lies above the direct gap, so the index there is the real part of a complex one, which we haven't tested and which can change fast with the wavelength. The mean index doesn't rise from 656 nm to 486, where it is 6.68 and 4.51, so it has no Abbe number.", "Sunlight (AM1.5G) offers 52.1 mA/cm² above the band gap of 0.91 eV, of which a film 500 nm thick on a mirror, with no reflection at its front, absorbs 47.0. With only the radiative loss of a perfect absorber with that gap, a film's efficiency would be 26.8%.", "Spin–orbit coupling, which is left out, leaves little or no band gap, and may move the onsets too. A solar cell's efficiency could be far from this one."]}, "run_times": {"this_property": ["HSE06 single point with band energies (17 atoms, 49 k-points, bands at 6 k-points): 54 s on 32 vCPUs (AMD EPYC).", "r²SCAN+rVV10 single point with independent-particle optics, 2 runs (17 atoms, 64 k-points): 93 s (1 k-point for the optics, 29 empty bands) and 26 min (98 empty bands) on 4 vCPUs (AMD EPYC).", "Together these used 2.3 vCPU-hours."]}}